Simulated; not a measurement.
{"formula": "InIBr", "space_group": "C2", "property": "refractive index and optical absorption", "method": {"name": "r²SCAN+rVV10 by independent particles, moved to HSE06's gap, without excitons, local fields, phonons or spin–orbit coupling", "program": "dft", "known_error": "In our tests on 54 crystals with direct gaps over 1.2 eV, it missed the refractive index measured below the gap by 3% on average, while Abbe numbers were about a quarter too high, and absorption near the edge was often only half the measured."}, "notes": ["If p, d or f levels of I form a band edge, spin–orbit coupling mixes them, which can brighten a weak or forbidden transition, though not one that parity forbids, and can shrink the spread between polarisations.", "The onsets share the error of HSE06's gap. In our tests on 31 oxides and halides of Zn, Cd, Ga, In, Ge, Sn or Sb, HSE06's gap was nearly always narrower than the measured one, by 0.55 eV on average.", "Coordinates of k are in the reciprocal axes of the conventional cell.", "The remaining notes are on the crystal's structure and ground state.", "The gap of a halide in r²SCAN+rVV10 is typically 25 to 35% too narrow, by our tests."], "caution": "Some of these results are doubtful; see the notes after them.", "structure": {"cell": {"a": 10.109, "b": 8.607, "c": 7.113, "beta": 129.55}, "sites": [["In", "2a", 0, 0, 0], ["In", "2a", 0, 0.494, 0], ["I", "4c", 0.1855, 0.3218, 0.4153], ["Br", "4c", 0.1878, 0.6728, 0.9735]], "relaxed_in": "r²SCAN+rVV10", "starting_structure": "a calculated one from the Alexandria database"}, "values": {"refractive_index_at_long_wavelengths": 2.13, "electronic_permittivity": 4.53, "refractive_index_at_589_nm": 2.26, "refractive_index_at_589_nm_by_polarisation": {"along a": 2.13, "along b": 2.26, "perpendicular to the ab plane": 2.38}, "birefringence_at_long_wavelengths": 0.189, "birefringence_at_589_nm": 0.252, "abbe_number": 11, "onset_of_direct_absorption_at_1_per_μm_eV": 3.2, "onset_above_band_gap_eV": 0.48, "onset_of_direct_absorption_at_10_per_μm_eV": 3.41, "direct_absorption_at_589_nm_per_μm": 0, "efficiency_of_an_ideal_solar_cell_0.5_μm_thick_by_direct_absorption_percent": 2.3}, "ground_state": {"method": "r²SCAN+rVV10", "program": "dft", "energy_above_hull_meV_per_atom": 41, "magnetic_order": "none"}, "notes_on_the_results": {"notes": ["Every transition is moved up by 0.51 eV, which makes the least direct gap 3.18 eV, as in HSE06. The band gap in HSE06 is 2.72 eV, and without phonons nothing is absorbed between the two.", "The transition across r²SCAN+rVV10's least direct gap, at a point near k = (0.11, 1, −0.13), is weak: its Kane energy 2|p|²/m is 0.35 eV, as a mean over polarisations. The first transition at that point whose mean Kane energy is 1 eV or more lies 0.41 eV higher.", "Some polarisation reaches 1 per μm at 3.18 eV, and at 3.27 eV all of them do, a spread of 0.08 eV. The first polarisation lies nearly perpendicular to the ab plane and the last at 3° from a, 80° apart.", "Up to 10 eV, the mean ε₂, smoothed by 0.1 eV, has peaks of 6.3 at 4.8 eV, 5.8 at 5.8 eV and 4.2 at 8.2 eV.", "Sunlight (AM1.5G) offers 3.8 mA/cm² above the band gap of 2.72 eV, of which a film 500 nm thick on a mirror, with no reflection at its front, absorbs 1.0 by direct transitions. With only the radiative loss of a perfect absorber with that gap, a film's efficiency would be 2.3%. With so indirect a gap a real film also absorbs with a phonon's help, as silicon does, and could be far more efficient.", "Spin–orbit coupling, which is left out, narrows the least direct gap by 0.07 eV, and may move the onsets by as much."]}, "run_times": {"this_property": ["HSE06 single point with band energies (6 atoms, 45 k-points, bands at 7 k-points): 33 s on 16 vCPUs (Intel Xeon).", "r²SCAN+rVV10 single point with independent-particle optics (6 atoms, 75 k-points, 78 bands, k·p interpolation between the k-points): 49 s on 4 vCPUs (AMD EPYC).", "r²SCAN+rVV10 single point with independent-particle optics (6 atoms, 75 k-points, 1 k-point for the optics, 17 empty bands): 30 s on 4 vCPUs (AMD EPYC).", "Together these used 14 vCPU-minutes."]}}